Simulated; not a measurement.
{"material": "amorphous Ti₄₃Nb₃₆Ta₂₁ oxide", "family": "optical oxide films and glasses", "design": {"base": "Ti", "second": "Ta", "second_percent": 21, "third": "Nb", "third_percent": 36, "fourth": null, "fourth_percent": 0}, "nominal_atomic_percent": {"Nb": 10.96, "O": 69.56, "Ta": 6.39, "Ti": 13.09}, "method": "One cell of this glass, which learned potentials quenched from the melt and DFT then relaxed. One cell's values scatter about the glass's. Springs kept the hot anions from pairing. So fast a quench leaves more disorder than a real glass has, and the composition may really crystallise or unmix. VASP then calculated the cells in r²SCAN+rVV10 at one k-point, without spin. A cell counts as relaxed if no force is over 0.15 eV/Å. A learned potential proposes how the ions follow a strain or a field, and directions in which it slides are pinned. That can leave one cell's modulus a fifth too high. The moduli are Voigt's averages, an upper bound. Neighbours are counted within 1.32 times the cation's usual distance to its three nearest anions, and their means are over the cations. The mean bond length averages each kind of bond's median. The formation energy is from the elements' crystals and molecules, whose runs had their own cutoff and k-meshes, with no correction. The electrons' responses are plain r²SCAN's. The spectrum is of independent electrons on a finer mesh, with the empty bands raised by HSE06's shift. Tauc's line is fitted where α is 30,000 to 200,000 per cm, and no gap is given where it ends well below the cells' lowest transitions. The index is at 633 nm, from ε∞ in a finite field, with that spectrum's dispersion.", "check_against_measurements": {"summary": "Against measurements on dense films and bulk glasses of oxides and oxynitrides, this method's mean error, and its root-mean-square error in a change, were: density 1% low and 5% (45 cases); Young's modulus 18% low and 21% (29 cases); index 1% high and 3% (34 cases); dielectric constant κ 3% low and 37% (76 cases); Tauc gap 13% low and 23% (31 cases, and 1 with no value). Over amorphous materials of all sorts, they were 1% high and 2% for 50 bond lengths, and 1% high and 13% for 53 coordination numbers. No formation energy or thermal conductivity was compared.", "properties": {"density": {"bar": "met", "least_change_taken_as_resolved": "12%"}, "Young's modulus": {"bar": "missed, with an error in a change of 21% (23% among films), against a bar of 11% and 64% for predicting no change", "least_change_taken_as_resolved": "26%"}, "refractive index": {"bar": "missed, with an error in a change of 4.1% among films, against a bar of 3.5% and 19% for predicting no change", "least_change_taken_as_resolved": "7%"}, "dielectric constant κ": {"bar": "missed, with an error in a change of 37% (45% among films), against a bar of 15% and 90% for predicting no change", "least_change_taken_as_resolved": "57%"}, "Tauc gap": {"bar": "missed, with an error in a change of 23%, against a bar of 9% and 39% for predicting no change", "least_change_taken_as_resolved": "26%"}, "mean bond length": {"bar": "missed, with an error in a change of 2.7% among films, against a bar of 2% and 22% for predicting no change", "least_change_taken_as_resolved": "4%"}, "mean coordination number": {"bar": "missed, with an error in a change of 13% (15% among films), against a bar of 10% and 69% for predicting no change", "least_change_taken_as_resolved": "17%"}}}, "atoms_in_the_cell": {"Nb": 12, "O": 71, "Ta": 6, "Ti": 13}, "density_g_per_cm3": 4.985, "youngs_modulus_gpa": 91.192, "mean_coordination": 5.645, "mean_bond_length_angstrom": 1.959, "formation_energy_ev_per_atom": -3.05, "static_dielectric_constant": 27.407, "refractive_index": 2.265, "tauc_gap_ev": 4.15, "bulk_modulus_gpa": 67.626, "shear_modulus_gpa": 35.755, "electronic_dielectric_constant": 4.853, "hse06_gap_between_levels_at_gamma_ev": 4.067, "failures": [], "structure_from_the_learned_potential": {"cubic_cell_side_angstrom": 11.011, "positions_angstrom": {"Nb": [[5.462, 2.296, 1.345], [5.067, 5.123, 8.023], [1.229, 2.597, 8.561], [1.601, 5.977, 7.616], [3.458, 9.314, 2.85], [0.959, 9.289, 0.131], [5.977, 7.62, 2.552], [5.29, 9.388, 10.266], [4.829, 1.621, 9.221], [9.158, 7.916, 0.968], [2.131, 10.482, 8.706], [2.376, 4.809, 4.006]], "O": [[5.388, 4.851, 6.043], [6.513, 0.677, 1.631], [3.12, 0.154, 2.559], [8.55, 1.97, 0.498], [4.244, 4.868, 3.465], [0.099, 1.939, 1.325], [0.117, 10.274, 5.948], [10.942, 7.827, 5.031], [10.513, 2.844, 9.421], [5.598, 2.276, 5.857], [6.12, 9.45, 6.397], [0.03, 2.767, 6.753], [9.077, 5.455, 4.391], [2.041, 3.95, 7.696], [9.818, 2.266, 4.642], [5.763, 6.337, 1.108], [3.028, 6.181, 0.057], [5.952, 5.294, 9.658], [3.921, 0.363, 5.146], [6.782, 6.593, 3.856], [4.106, 10.626, 9.468], [6.58, 6.304, 7.38], [9.182, 0.702, 6.864], [3.932, 1.502, 0.284], [6.919, 4.026, 4.273], [5.868, 8.19, 8.907], [1.84, 2.922, 10.428], [2.092, 2.655, 2.533], [6.809, 3.722, 1.64], [1.273, 7.738, 7.24], [9.037, 0.303, 9.753], [1.03, 5.841, 9.349], [2.545, 9.878, 7.106], [1.917, 8.97, 1.69], [7.481, 8.703, 1.75], [5.478, 9.408, 3.338], [4.811, 2.218, 3.147], [8.273, 6.02, 1.608], [9.846, 7.617, 2.658], [2.056, 5.598, 2.273], [2.81, 1.401, 8.587], [4.659, 3.297, 8.327], [3.134, 3.114, 4.916], [2.301, 5.873, 5.441], [5.781, 0.727, 7.876], [4.089, 7.364, 2.772], [2.532, 9.032, 4.406], [6.808, 10.302, 10.506], [8.796, 0.005, 2.314], [0.112, 7.427, 0.309], [8.151, 7.248, 6.001], [9.493, 3.512, 2.395], [1.059, 1.223, 4.323], [8.148, 7.189, 10.449], [8.594, 9.103, 8.024], [3.558, 6.137, 8.026], [6.931, 0.413, 4.623], [8.393, 9.189, 4.272], [0.109, 4.62, 0.677], [6.113, 2.191, 10.369], [0.266, 9.633, 9.092], [10.957, 5.385, 6.688], [0.489, 4.091, 4.151], [8.555, 4.432, 10.55], [9.89, 9.587, 0.476], [0.573, 0.725, 7.991], [2.357, 8.884, 9.962], [8.367, 4.284, 6.514], [1.464, 0.161, 10.958], [4.691, 8.944, 0.912], [4.326, 3.935, 0.978]], "Ta": [[10.081, 4.115, 5.691], [8.051, 4.582, 2.795], [7.074, 8.23, 7.375], [9.77, 10.6, 8.316], [9.906, 3.252, 0.123], [5.612, 0.405, 5.933]], "Ti": [[9.31, 7.615, 4.435], [7.266, 5.664, 10.897], [8.177, 0.274, 0.598], [0.142, 2.485, 3.111], [2.08, 1.778, 0.753], [7.417, 10.322, 3.245], [2.914, 1.458, 3.939], [1.231, 8.897, 5.775], [10.661, 1.115, 5.885], [1.238, 5.94, 0.246], [5.086, 3.53, 4.655], [7.258, 5.5, 5.684], [3.941, 5.569, 1.51]]}}, "structure_relaxed_by_dft": {"cubic_cell_side_angstrom": 10.966, "positions_angstrom": {"Nb": [[5.457, 2.272, 1.319], [5.013, 5.103, 7.987], [1.25, 2.594, 8.504], [1.577, 5.963, 7.602], [3.436, 9.293, 2.808], [0.939, 9.262, 0.11], [5.966, 7.613, 2.567], [5.234, 9.328, 10.243], [4.839, 1.614, 9.192], [9.117, 7.86, 0.949], [2.149, 10.433, 8.648], [2.361, 4.807, 3.988]], "O": [[5.333, 4.85, 6.014], [6.496, 0.662, 1.674], [3.075, 0.178, 2.506], [8.521, 1.933, 0.499], [4.232, 4.853, 3.453], [0.105, 1.914, 1.307], [0.09, 10.219, 5.968], [10.901, 7.797, 4.997], [10.489, 2.813, 9.374], [5.548, 2.271, 5.864], [6.084, 9.393, 6.376], [0.058, 2.756, 6.716], [9.047, 5.414, 4.367], [2.061, 3.958, 7.642], [9.764, 2.274, 4.625], [5.731, 6.338, 1.103], [3.041, 6.152, 0.029], [5.894, 5.252, 9.629], [3.902, 0.356, 5.112], [6.772, 6.543, 3.847], [4.085, 10.57, 9.414], [6.55, 6.253, 7.376], [9.134, 0.722, 6.828], [3.954, 1.463, 0.272], [6.884, 3.99, 4.253], [5.849, 8.138, 8.902], [1.874, 2.918, 10.379], [2.069, 2.677, 2.519], [6.781, 3.724, 1.599], [1.256, 7.729, 7.223], [8.99, 0.278, 9.691], [1.003, 5.808, 9.333], [2.569, 9.844, 7.045], [1.902, 8.913, 1.675], [7.444, 8.701, 1.719], [5.462, 9.386, 3.343], [4.781, 2.209, 3.141], [8.228, 6.012, 1.605], [9.794, 7.576, 2.643], [2.041, 5.602, 2.242], [2.824, 1.399, 8.526], [4.633, 3.272, 8.301], [3.097, 3.112, 4.902], [2.285, 5.878, 5.413], [5.782, 0.7, 7.851], [4.085, 7.326, 2.789], [2.513, 9.003, 4.371], [6.721, 10.294, 10.474], [8.798, 0.018, 2.326], [0.095, 7.403, 0.299], [8.122, 7.186, 5.991], [9.464, 3.496, 2.369], [1.053, 1.217, 4.296], [8.091, 7.14, 10.396], [8.583, 9.04, 7.979], [3.533, 6.159, 8.002], [6.941, 0.445, 4.631], [8.327, 9.131, 4.259], [0.119, 4.589, 0.679], [6.124, 2.224, 10.333], [0.284, 9.586, 9.056], [10.904, 5.373, 6.665], [0.479, 4.089, 4.136], [8.522, 4.4, 10.491], [9.832, 9.565, 0.471], [0.588, 0.723, 7.958], [2.369, 8.838, 9.924], [8.316, 4.257, 6.503], [1.471, 0.167, 10.914], [4.633, 8.931, 0.96], [4.289, 3.897, 1.002]], "Ta": [[10.029, 4.098, 5.666], [8.014, 4.564, 2.789], [7.044, 8.175, 7.363], [9.743, 10.547, 8.25], [9.874, 3.221, 0.121], [5.596, 0.394, 5.918]], "Ti": [[9.259, 7.579, 4.417], [7.212, 5.6, 10.851], [8.178, 0.231, 0.587], [0.138, 2.478, 3.094], [2.087, 1.777, 0.755], [7.389, 10.326, 3.231], [2.915, 1.459, 3.922], [1.228, 8.856, 5.746], [10.621, 1.108, 5.854], [1.246, 5.921, 0.271], [5.062, 3.505, 4.633], [7.214, 5.47, 5.677], [3.937, 5.558, 1.496]]}}, "run_times": ["melt and quench on the learned potential PET-MAD-S 1.6 (with VASP's single points, to correct its pressure), 6 runs (98 to 102 atoms): 7,717 to 8,661 s each on 4 vCPUs (AMD EPYC).", "r²SCAN+rVV10 relaxation in VASP, 6 runs (98 to 102 atoms): 540 to 2,087 s each on 16 vCPUs (AMD EPYC, Intel Xeon).", "r²SCAN response to a field in VASP, 4 runs (98 to 102 atoms): 1,986 to 4,086 s each on 16 vCPUs (AMD EPYC, Intel Xeon).", "r²SCAN+rVV10 force constants in VASP, 4 runs (98 to 102 atoms): 888 to 1,403 s each on 16 vCPUs (AMD EPYC, Intel Xeon).", "r²SCAN+rVV10 elastic constants in VASP, 6 runs (98 to 102 atoms): 1,134 to 2,050 s each on 16 vCPUs (AMD EPYC, Intel Xeon).", "HSE06 levels in VASP, 4 runs (98 to 102 atoms): 273 to 511 s each on 16 vCPUs (AMD EPYC, Intel Xeon).", "r²SCAN optical spectrum in VASP, 4 runs (98 to 102 atoms): 686 to 863 s each on 16 vCPUs (AMD EPYC, Intel Xeon).", "r²SCAN response to a field in VASP (again, by damped steps, as the Born charges had missed their sum rule), 2 runs (98 to 102 atoms): 2,943 to 4,467 s each on 16 vCPUs (Intel Xeon)."]}